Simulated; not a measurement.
{"formula": "Sb2Te5", "space_group": "C2/m", "property": "quasiparticle band gap", "method": {"name": "G₀W₀ from r²SCAN, without phonons or spin–orbit coupling, but for the values that name the coupling", "program": "dft", "known_error": "In our tests on 16 semiconductors with heavy atoms, none an oxide, G₀W₀ from r²SCAN missed the measured band gap by 0.2 eV on average without spin–orbit coupling, and by 0.13 with it."}, "notes": ["For the gap with spin–orbit coupling, each band edge is moved as the coupling moves it in r²SCAN.", "The DFT code gives the quasiparticle levels, and our own scripts extrapolate them in plane waves and k-points and interpolate them onto a denser mesh of k-points.", "Coordinates of k are in the reciprocal axes of the conventional cell."], "structure": {"cell": {"a": 15.301, "b": 4.145, "c": 9.238, "beta": 110.61}, "sites": [["Sb", "4i", 0.3756, 0, 0.6731], ["Te", "2a", 0, 0, 0], ["Te", "4i", 0.1339, 0, 0.5429], ["Te", "4i", 0.4239, 0, 0.1633]], "relaxed_in": "r²SCAN+rVV10", "starting_structure": "a calculated one from the Open Quantum Materials Database"}, "values": {"band_gap_eV": 0.66, "gap_type": "indirect", "valence_top_at": "near k = (0.17, 0, −0.39)", "conduction_bottom_at": "near k = (0.33, 0, 0.33)", "least_direct_gap_eV": 0.74, "least_direct_gap_at": "near k = (0.13, 0, 0.39)", "numerical_error_eV": 0.07, "quasiparticle_weight_at_valence_top": 0.75, "quasiparticle_weight_at_conduction_bottom": 0.76, "gap_between_the_same_states_in_r²SCAN_eV": 0.42, "gap_between_the_same_states_with_bare_exchange_eV": 3.8, "band_gap_with_spin_orbit_eV": 0.53, "least_direct_gap_with_spin_orbit_eV": 0.63}, "ground_state": {"method": "r²SCAN+rVV10", "program": "dft", "energy_above_hull_meV_per_atom": 109, "band_gap_eV": 0.41, "band_gap_with_spin_orbit_eV": 0.29, "magnetic_order": "none"}, "notes_on_the_results": {"notes": ["G₀W₀ starts from r²SCAN without rVV10, whose gap on this structure is 0.42 eV.", "At their nearest, the two edges' k-points lie 0.19 Å⁻¹ apart.", "On 48 k-points, with the screening and the empty bands cut off at 100 eV, G₀W₀'s gap is an unconverged 0.65 eV. Extrapolating the mesh, from 24 and 48 points, changes that by −0.04 eV. Extrapolating the basis, by runs with harder PAW files and cutoffs of up to 260 eV on a coarser mesh, and by a remainder that is fitted to higher cutoffs in small cells, changes it by +0.05 eV. An edge lies between the mesh's points, where the correction is interpolated. The numerical error is about ±0.07 eV, mostly from the basis.", "With the coupling, r²SCAN's least direct gap is 0.42 eV. Its bands are taken not to be inverted, since the states on the gap's two sides don't exchange their weights on the elements."]}, "run_times": {"this_property": ["G₀W₀@r²SCAN quasiparticle energies with their ground state, 3 runs (7 atoms): from 15 s (24 k-points, 678 bands, 100 eV screening cutoff) to 39 s (48 k-points, 678 bands, 100 eV screening cutoff) on 16 vCPUs (AMD EPYC), summing to 90 s.", "G₀W₀@r²SCAN quasiparticle energies with their ground state, 3 runs (7 atoms, 3 k-points): from 15 s (678 bands, 100 eV screening cutoff) to 49 s (1,381 bands, 165 eV screening cutoff) on 4 vCPUs (AMD EPYC), summing to 89 s.", "r²SCAN+rVV10 single point with band energies, 2 runs (7 atoms, 96 k-points): 13 s (bands at 13 k-points) and 18 s (bands at 5 k-points) on 4 vCPUs (AMD EPYC).", "r²SCAN single point, 2 runs (7 atoms): 6 s (36 k-points) and 14 s (144 k-points) on 4 vCPUs (AMD EPYC).", "r²SCAN single point with band energies (7 atoms, 96 k-points, bands at 158 k-points): 12 s on 16 vCPUs (AMD EPYC).", "r²SCAN single point with band energies, 3 runs (7 atoms, 96 k-points): from 16 s (bands at 40 k-points) to 18 s (bands at 20 k-points) on 4 vCPUs (AMD EPYC), summing to 51 s.", "r²SCAN+SOC single point with band energies, 2 runs (7 atoms, 60 k-points): 12 s (bands at 8 k-points) and 13 s (with a search for the band edges over many further k-points) on 16 vCPUs (AMD EPYC).", "r²SCAN single point with band energies, 2 runs (7 atoms): 9 s (60 k-points, bands at 8 k-points) and 10 s (96 k-points, bands at 5 k-points) on 4 vCPUs (AMD EPYC).", "Together these used 48 vCPU-minutes."]}}